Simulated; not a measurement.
{"formula": "Sr2CoPdO5", "space_group": "Cmc2_1", "property": "electric field gradients and quadrupole couplings", "method": {"name": "r²SCAN+U (U = 2.3 eV on Co)", "program": "dft", "known_error": "In our tests on 74 crystals, none a known magnet or with a U, 83 quadrupole couplings lay typically 10% from the measured ones, but small ones can be far off, and in four salts with nearly degenerate d orbitals Fe's Mössbauer splittings were mostly 1.6 to 3 times too large."}, "notes": ["The gradients are for atoms at rest. Vzz is the tensor's principal value of largest size. A coupling is the size of eQVzz/h, for the isotope's tabulated quadrupole moment Q (Stone, IAEA, INDC(NDS)-0833, 2021). A site's number counts its element's sites in the structure's order.", "The gradients are those of the magnetic state, whose order, uneven filling of the orbitals or slight distortion can give a site a gradient or an asymmetry that the structure's symmetry forbids. Where it makes a site's atoms differ, the largest is given. An NQR line leaves out the hyperfine field of that order, which would split it.", "The remaining notes are on the crystal's structure and ground state.", "In our tests on oxides, the gap in r²SCAN with a U missed measured ones by 0.5 eV on average, and was about as often too wide as too narrow.", "r²SCAN+U can choose the wrong magnetic order, or give one to a crystal that really has none."], "caution": "Some of these results are doubtful; see the notes after them.", "values": {"sites": {"Sr1": {"Vzz_1e21_V_per_m2": -12.8, "asymmetry": 0.57, "isotope": "87Sr", "quadrupole_coupling_size_MHz": 94.4, "highest_NQR_line_MHz": 15.3}, "Sr2": {"Vzz_1e21_V_per_m2": -5.59, "asymmetry": 0.08, "isotope": "87Sr", "quadrupole_coupling_size_MHz": 41.2, "highest_NQR_line_MHz": 6.87}, "Co": {"Vzz_1e21_V_per_m2": -3.63, "asymmetry": 0.96, "Vzz_axis": "along b", "isotope": "59Co", "quadrupole_coupling_size_MHz": 36.9, "highest_NQR_line_MHz": 7.13}, "Pd": {"Vzz_1e21_V_per_m2": null}, "O1": {"Vzz_1e21_V_per_m2": 9.72, "asymmetry": 0.42, "isotope": "17O", "quadrupole_coupling_size_MHz": 6.02, "highest_NQR_line_MHz": 1.75}, "O2": {"Vzz_1e21_V_per_m2": -14.9, "asymmetry": 0.47, "isotope": "17O", "quadrupole_coupling_size_MHz": 9.2, "highest_NQR_line_MHz": 2.66}, "O3": {"Vzz_1e21_V_per_m2": -13.3, "asymmetry": 0.51, "isotope": "17O", "quadrupole_coupling_size_MHz": 8.22, "highest_NQR_line_MHz": 2.36}, "O4": {"Vzz_1e21_V_per_m2": 15.3, "asymmetry": 0.11, "isotope": "17O", "quadrupole_coupling_size_MHz": 9.46, "highest_NQR_line_MHz": 2.83}, "O5": {"Vzz_1e21_V_per_m2": 4.5, "asymmetry": 0.48, "isotope": "17O", "quadrupole_coupling_size_MHz": 2.78, "highest_NQR_line_MHz": 0.802}}}, "structure": {"cell": {"a": 3.278, "b": 14.107, "c": 10.098}, "sites": [["Sr", "4a", 0, 0.1084, 0], ["Sr", "4a", 0, 0.1309, 0.3896], ["Co", "4a", 0, 0.4683, 0.2247], ["Pd", "4a", 0, 0.2157, 0.6747], ["O", "4a", 0, 0.0722, 0.646], ["O", "4a", 0, 0.2791, 0.0493], ["O", "4a", 0, 0.3012, 0.299], ["O", "4a", 0, 0.3632, 0.6909], ["O", "4a", 0, 0.5002, 0.4056]], "relaxed_in": "r²SCAN+U (U = 2.3 eV on Co)", "starting_structure": "a calculated one from the Alexandria database"}, "ground_state": {"method": "r²SCAN+U", "program": "dft", "energy_above_hull_meV_per_atom": 94, "magnetic_order": "antiferromagnetic"}, "notes_on_the_results": {"notes": ["In 10²¹ V/m², Vzz comes out as −10.4 (asymmetry 0.01) at Pd. That isn't given as a value, since it's what is left of large parts that cancel, on which our codes have disagreed.", "By Löwdin's projections, Co's d orbitals hold 7.27 electrons, and dxy + dx²−y² − (dxz + dyz)/2 − dz² is −0.44, with z along the axis of Vzz. These counts move charge from anions to cations, so they compare only between sites with like neighbours, and to about 0.03 electron. A positive imbalance makes Vzz more positive, but uneven p orbitals, which aren't counted, often outweigh it.", "Where the asymmetry is near 1, Vzz's sign and axis say little.", "The remaining notes are on the crystal's structure and ground state.", "The electrons with a U may settle in several states, and this is the lowest that a search found in this cell."]}, "run_times": {"this_property": ["r²SCAN+U single point with electric field gradients (36 atoms, 90 k-points, spin-polarised): 92 s on 16 vCPUs (AMD EPYC).", "r²SCAN+U single point (36 atoms, 90 k-points, spin-polarised): 2.4 min on 16 vCPUs (AMD EPYC).", "Together these used 63 vCPU-minutes."]}}